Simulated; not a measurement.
{"formula": "Ba5Ru2O10", "space_group": "P6_3/mmc", "property": "orbital make-up of the electronic states", "method": {"name": "r²SCAN, with Löwdin's projections of the states", "program": "our DFT code", "known_error": "In our tests on 61 crystals, our DFT code and VASP agreed within 0.05 eV on a centre and 1 point on a share nine times in ten, but another choice of orbitals often changes a share by 10 to 60% of itself, and typically moves a centre by 0.1 eV, or by 0.3 for an early metal's d and 0.7 for a metal's p."}, "notes": ["Our DFT code projects the states on free atoms' orbitals, made orthogonal by Löwdin's method, and our own script averages over energy, so counts and shares are approximate.", "A shell's centre is the mean energy of the middle 80% of its filled states, over all its element's atoms, and its marks are the means around their 10% and 90% points. Its count includes its share of the bonds, so a formally empty shell has one too.", "What a shell has below the lowest energy that is counted, as in the 2s bands of N, O and F, is left out, so its count can be short.", "Energies are from the valence-band top, and states are counted down to −12 eV, or −17 for Ba 5p. A shell may have gaps between its marks, so its centre is a mean and needn't be a level. Weight in a distant band can pull a mark far out, and the centre too.", "The shares of the highest filled and the lowest empty state are means over any states that are degenerate with them. Those within 0.3 eV can differ, since a flatter band nearby can outweigh that state.", "The rest of the states lies in shells that aren't named, such as most elements' outer s, or in no orbital, as between the atoms. Most metals' empty p shells aren't projected on, so their neighbours' counts and shares take in part of that weight.", "The empty d shell of Ba is projected on for the shares, and not for the counts.", "The d shell of Ba is wide enough to take in part of the neighbours' states, so its weight in the filled states can be too high.", "These states are calculated without spin–orbit coupling, which would split Ba 5p.", "The remaining notes are on the crystal's structure and ground state.", "A real form can lie above another if it is made at high pressure or temperature. DFT can also misrank two forms, as r²SCAN puts rutile above anatase, and hcp Co above bcc.", "r²SCAN can choose the wrong magnetic order, or give one to a crystal that really has none."], "caution": "The crystal's structure or ground state is in some doubt; see the notes after the results.", "structure": {"cell": {"a": 5.968, "c": 17.892}, "sites": [["Ba", "2c", "1/3", "2/3", 0.25], ["Ba", "4e", 0, 0, 0.1355], ["Ba", "4f", "1/3", "2/3", 0.0156], ["Ru", "4f", "1/3", "2/3", 0.6733], ["O", "2a", 0, 0, 0], ["O", "6h", 0.813, 0.626, 0.25], ["O", "12k", 0.4878, 0.9756, 0.6165]], "relaxed_in": "r²SCAN", "starting_structure": "a measured one from the Crystallography Open Database"}, "values": {"filled_shells": {"Ba 5p": {"electrons_per_atom": 5.9, "centre_eV": -11.42, "lower_mark_eV": -12.2, "upper_mark_eV": -10.0}, "Ru 4d": {"electrons_per_atom": 5.6, "centre_eV": -4.23, "lower_mark_eV": -5.9, "upper_mark_eV": -0.4}, "O 2p": {"electrons_per_atom": 5.1, "centre_eV": -2.56, "lower_mark_eV": -5.3, "upper_mark_eV": -0.5}}, "shares_within_0.3_eV_of_the_valence_band_top_percent": {"O 2p": 69, "Ru 4d": 19, "Ba 5d": 6, "the rest": 6}, "shares_within_0.3_eV_of_the_conduction_band_bottom_percent": {"Ru 4d": 60, "O 2p": 31, "Ba 5d": 6, "the rest": 3}, "shares_of_the_highest_filled_state_percent": {"O 2p": 74, "Ru 4d": 12, "Ba 5d": 6, "the rest": 8}, "shares_of_the_lowest_empty_state_percent": {"Ru 4d": 61, "O 2p": 25, "Ba 5d": 10, "the rest": 4}}, "ground_state": {"method": "r²SCAN", "program": "our DFT code", "energy_above_hull_meV_per_atom": 9, "magnetic_order": "antiferromagnetic"}, "notes_on_the_results": {"notes": ["The highest energy at which Ba 5p holds most of the states is −10.04 eV, and the next band begins 3.95 eV above that.", "The remaining notes are on the crystal's structure and ground state.", "The crystal lies 9 meV per atom above another structure of this formula, one built by analogy with a form of Ba₅Nb₂O₁₀, in space group C222_1.", "Without a U, the gap in r²SCAN of a compound with moments on an open d shell can be several times too narrow.", "The ground state leaves out spin–orbit coupling, which is strong on Ru, and can change or remove the moments, and with them the order and any gap."]}, "run_times": {"this_property": ["Our DFT code, r²SCAN single point with density of states, 2 runs (68 atoms, 45 k-points, 240-point k-mesh for the density of states, spin-polarised): 16 to 19 min each on 16 vCPUs.", "Of these, the runs added for the analysis of the shells used 5.0 vCPU-hours.", "Of these, the runs added for the analysis of the band edges used 4.2 vCPU-hours."]}}